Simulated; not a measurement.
{"formula": "Li2HfSe3", "space_group": "C2/m", "property": "band gap", "method": {"name": "HSE06, without phonons or spin–orbit coupling, but for the values that name the coupling", "program": "dft", "known_error": "In our tests on 150 semiconductors to which it gave 1 to 4 eV, HSE06 missed the measured gap by 0.3 eV on average, and was up to about 1 eV too narrow in ionic ones."}, "notes": ["The change that spin–orbit coupling makes to the gap is from HSE06 made self-consistent with it.", "In our tests on 16 gaps under 4 eV, HSE06 with the coupling was 0.2 eV narrower than measured on average, and it can be 1 eV narrower in an ionic crystal.", "Coordinates of k are in the reciprocal axes of the conventional cell."], "values": {"band_gap_eV": 2.02, "gap_type": "indirect", "valence_top_at": "Γ", "conduction_bottom_at": "zone-boundary point k = (0, 1, 0)", "least_direct_gap_eV": 2.11, "least_direct_gap_at": "zone-boundary point k = (0, 1, 0)", "band_gap_with_spin_orbit_eV": 1.85, "least_direct_gap_with_spin_orbit_eV": 2.09}, "structure": {"cell": {"a": 6.681, "b": 11.568, "c": 6.753, "beta": 109.34}, "sites": [["Li", "2a", 0, 0, 0], ["Li", "2d", 0, 0.5, 0.5], ["Li", "4g", 0, 0.332, 0], ["Hf", "4h", 0, 0.1668, 0.5], ["Se", "4i", 0.234, 0, 0.7434], ["Se", "8j", 0.2468, 0.173, 0.2597]], "relaxed_in": "r²SCAN", "starting_structure": "a calculated one from the Alexandria database"}, "ground_state": {"method": "r²SCAN", "program": "dft", "energy_above_hull_meV_per_atom": 0, "band_gap_eV": 1.62, "band_gap_with_spin_orbit_eV": 1.47, "magnetic_order": "none"}, "run_times": {"this_property": ["HSE06 single point with band energies, 2 runs (12 atoms): 12 s (3×3×3 k-mesh, bands at 1 k-point) and 21 s (36 k-points, bands at 2 k-points) on 16 vCPUs (Intel Xeon).", "HSE06+SOC single point with band energies (12 atoms, 3×3×3 k-mesh, bands at 1 k-point): 58 s on 32 vCPUs (Intel Xeon).", "Together these used 40 vCPU-minutes."]}}